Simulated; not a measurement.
{"series": "Core levels after adsorption of SiH2Cl2 on α-Al₂O₃(0001)", "what_changes": "how the surface is ended", "about": "These values are gathered from the members' own records, and the series may have further members that aren't given here. A pair of members is compared in the methods that have both. The methods disagree on it if two put it in opposite orders, each by more than any stated margin, and it's otherwise too close to tell if one is within that margin. Signs are counted likewise. A percentage is null where the mean size is within the margin. Agreement between methods doesn't show that they're right.", "quantities": [{"quantity": "Si 2p3/2 binding energy from the clean face's vacuum level, in eV", "methods_and_checks": ["Plane-wave PAW DFT in VASP 6.6.1, as the difference of total energies with and without a core hole, corrected on a surface for the hole's periodic images. Each functional takes the same structure, which r²SCAN+rVV10 in our DFT code relaxed, mostly from a learned potential's proposal. Each element's binding energies are tied to one measured line, so the functionals' agreement on their size shows little, and it's their changes between members that test them. The runs have a frozen core, and on our test molecules r²SCAN's 2p shifts of Al, Si, P and S were on average 6 to 7% larger than all-electron PySCF's, by up to 0.6 eV, and some metals' were off by as large a share or more. A small shift whose initial- and final-state parts nearly cancel can be off by a larger one. A member with unlike atoms of an element gives the sort that its note names. Unless the quantity names an element, that atom can be of another element from one member to the next, as the one that binds comes first. Outside metals each face has its own zero, its vacuum level, so a change of binding energy between faces includes that of their potentials, and spectra wouldn't show it as it stands. Members can differ in their site and coverage, and their own records have the known errors."], "members": [{"member": "bare α-Al₂O₃(0001)", "note": "2p3/2 of Si in SiH2Cl2, bonded to 2 H and 2 Cl; its own record has a doubt; its sort is unchecked against measurements", "r²SCAN": 108.6, "HSE06": 108.7, "PBEsol": 108.4}, {"member": "hydroxylated α-Al₂O₃(0001), with 15.3 bridging OH per nm²", "note": "2p3/2 of Si in SiH2Cl2, bonded to 2 H and 2 Cl, and to O of the surface; its sort is unchecked against measurements", "r²SCAN": 106.35, "HSE06": 106.41, "PBEsol": 106.19}], "agreement": {"margin": 0.1, "all methods": {"on_each_member's_sign": {"agree": 2, "disagree": 0}, "on_each_pair's_order": {"agree": 1, "disagree": 0}}, "HSE06 against r²SCAN": {"on_each_member's_sign": {"agree": 2, "disagree": 0}, "on_each_pair's_order": {"agree": 1, "disagree": 0}, "mean_difference": 0.08, "mean_absolute_difference_as_percent_of_the_mean_size": 0.1, "mean_absolute_difference_in_changes_between_members_as_percent_of_their_mean_size": 1.8}, "PBEsol against r²SCAN": {"on_each_member's_sign": {"agree": 2, "disagree": 0}, "on_each_pair's_order": {"agree": 1, "disagree": 0}, "mean_difference": -0.18, "mean_absolute_difference_as_percent_of_the_mean_size": 0.2, "mean_absolute_difference_in_changes_between_members_as_percent_of_their_mean_size": 1.8}}}, {"quantity": "shift from free SiH2Cl2's Si bonded to 2 H and 2 Cl, in eV", "methods_and_checks": ["Plane-wave PAW DFT in VASP 6.6.1, as the difference of total energies with and without a core hole, corrected on a surface for the hole's periodic images. Each functional takes the same structure, which r²SCAN+rVV10 in our DFT code relaxed, mostly from a learned potential's proposal. Each element's binding energies are tied to one measured line, so the functionals' agreement on their size shows little, and it's their changes between members that test them. The runs have a frozen core, and on our test molecules r²SCAN's 2p shifts of Al, Si, P and S were on average 6 to 7% larger than all-electron PySCF's, by up to 0.6 eV, and some metals' were off by as large a share or more. A small shift whose initial- and final-state parts nearly cancel can be off by a larger one. A member with unlike atoms of an element gives the sort that its note names. Unless the quantity names an element, that atom can be of another element from one member to the next, as the one that binds comes first. Outside metals each face has its own zero, its vacuum level, so a change of binding energy between faces includes that of their potentials, and spectra wouldn't show it as it stands. Members can differ in their site and coverage, and their own records have the known errors."], "members": [{"member": "bare α-Al₂O₃(0001)", "note": "2p3/2 of Si in SiH2Cl2, bonded to 2 H and 2 Cl; counted from free SiH2Cl2's Si bonded to 2 H and 2 Cl; its own record has a doubt; its sort is unchecked against measurements", "r²SCAN": -0.25, "HSE06": -0.19, "PBEsol": -0.33}, {"member": "hydroxylated α-Al₂O₃(0001), with 15.3 bridging OH per nm²", "note": "2p3/2 of Si in SiH2Cl2, bonded to 2 H and 2 Cl, and to O of the surface; counted from free SiH2Cl2's Si bonded to 2 H and 2 Cl; its sort is unchecked against measurements", "r²SCAN": -2.5, "HSE06": -2.47, "PBEsol": -2.54}], "agreement": {"margin": 0.1, "all methods": {"on_each_member's_sign": {"agree": 2, "disagree": 0}, "on_each_pair's_order": {"agree": 1, "disagree": 0}}, "HSE06 against r²SCAN": {"on_each_member's_sign": {"agree": 2, "disagree": 0}, "on_each_pair's_order": {"agree": 1, "disagree": 0}, "mean_difference": 0.045, "mean_absolute_difference_as_percent_of_the_mean_size": 3.3, "mean_absolute_difference_in_changes_between_members_as_percent_of_their_mean_size": 1.3}, "PBEsol against r²SCAN": {"on_each_member's_sign": {"agree": 2, "disagree": 0}, "on_each_pair's_order": {"agree": 1, "disagree": 0}, "mean_difference": -0.06, "mean_absolute_difference_as_percent_of_the_mean_size": 4.4, "mean_absolute_difference_in_changes_between_members_as_percent_of_their_mean_size": 1.8}}}, {"quantity": "Cl 2p3/2 binding energy from the clean face's vacuum level, in eV", "methods_and_checks": ["Plane-wave PAW DFT in VASP 6.6.1, as the difference of total energies with and without a core hole, corrected on a surface for the hole's periodic images. Each functional takes the same structure, which r²SCAN+rVV10 in our DFT code relaxed, mostly from a learned potential's proposal. Each element's binding energies are tied to one measured line, so the functionals' agreement on their size shows little, and it's their changes between members that test them. The runs have a frozen core, and on our test molecules r²SCAN's 2p shifts of Al, Si, P and S were on average 6 to 7% larger than all-electron PySCF's, by up to 0.6 eV, and some metals' were off by as large a share or more. A small shift whose initial- and final-state parts nearly cancel can be off by a larger one. A member with unlike atoms of an element gives the sort that its note names. Unless the quantity names an element, that atom can be of another element from one member to the next, as the one that binds comes first. Outside metals each face has its own zero, its vacuum level, so a change of binding energy between faces includes that of their potentials, and spectra wouldn't show it as it stands. Members can differ in their site and coverage, and their own records have the known errors."], "members": [{"member": "bare α-Al₂O₃(0001)", "note": "2p3/2 of Cl in SiH2Cl2, bonded to Si, and to Al of the surface; its own record has a doubt; its sort is unchecked against measurements", "r²SCAN": 206.62, "HSE06": 206.62, "PBEsol": 206.53}, {"member": "hydroxylated α-Al₂O₃(0001), with 15.3 bridging OH per nm²", "note": "2p3/2 of Cl in SiH2Cl2, bonded to Si; its sort is unchecked against measurements", "r²SCAN": 202.82, "HSE06": 202.76, "PBEsol": 202.88}], "agreement": {"margin": 0.1, "all methods": {"on_each_member's_sign": {"agree": 2, "disagree": 0}, "on_each_pair's_order": {"agree": 1, "disagree": 0}}, "HSE06 against r²SCAN": {"on_each_member's_sign": {"agree": 2, "disagree": 0}, "on_each_pair's_order": {"agree": 1, "disagree": 0}, "mean_difference": -0.03, "mean_absolute_difference_as_percent_of_the_mean_size": 0.0, "mean_absolute_difference_in_changes_between_members_as_percent_of_their_mean_size": 1.6}, "PBEsol against r²SCAN": {"on_each_member's_sign": {"agree": 2, "disagree": 0}, "on_each_pair's_order": {"agree": 1, "disagree": 0}, "mean_difference": -0.015, "mean_absolute_difference_as_percent_of_the_mean_size": 0.0, "mean_absolute_difference_in_changes_between_members_as_percent_of_their_mean_size": 3.9}}}, {"quantity": "shift from free SiH2Cl2's Cl bonded to Si, in eV", "methods_and_checks": ["Plane-wave PAW DFT in VASP 6.6.1, as the difference of total energies with and without a core hole, corrected on a surface for the hole's periodic images. Each functional takes the same structure, which r²SCAN+rVV10 in our DFT code relaxed, mostly from a learned potential's proposal. Each element's binding energies are tied to one measured line, so the functionals' agreement on their size shows little, and it's their changes between members that test them. The runs have a frozen core, and on our test molecules r²SCAN's 2p shifts of Al, Si, P and S were on average 6 to 7% larger than all-electron PySCF's, by up to 0.6 eV, and some metals' were off by as large a share or more. A small shift whose initial- and final-state parts nearly cancel can be off by a larger one. A member with unlike atoms of an element gives the sort that its note names. Unless the quantity names an element, that atom can be of another element from one member to the next, as the one that binds comes first. Outside metals each face has its own zero, its vacuum level, so a change of binding energy between faces includes that of their potentials, and spectra wouldn't show it as it stands. Members can differ in their site and coverage, and their own records have the known errors."], "members": [{"member": "bare α-Al₂O₃(0001)", "note": "2p3/2 of Cl in SiH2Cl2, bonded to Si, and to Al of the surface; counted from free SiH2Cl2's Cl bonded to Si; its own record has a doubt; its sort is unchecked against measurements", "r²SCAN": 0.17, "HSE06": 0.18, "PBEsol": 0.08}, {"member": "hydroxylated α-Al₂O₃(0001), with 15.3 bridging OH per nm²", "note": "2p3/2 of Cl in SiH2Cl2, bonded to Si; counted from free SiH2Cl2's Cl bonded to Si; its sort is unchecked against measurements", "r²SCAN": -3.63, "HSE06": -3.68, "PBEsol": -3.57}], "agreement": {"margin": 0.1, "all methods": {"on_each_member's_sign": {"agree": 1, "disagree": 0, "too_close_to_tell": 1}, "on_each_pair's_order": {"agree": 1, "disagree": 0}}, "HSE06 against r²SCAN": {"on_each_member's_sign": {"agree": 2, "disagree": 0}, "on_each_pair's_order": {"agree": 1, "disagree": 0}, "mean_difference": -0.02, "mean_absolute_difference_as_percent_of_the_mean_size": 1.6, "mean_absolute_difference_in_changes_between_members_as_percent_of_their_mean_size": 1.6}, "PBEsol against r²SCAN": {"on_each_member's_sign": {"agree": 1, "disagree": 0, "too_close_to_tell": 1}, "on_each_pair's_order": {"agree": 1, "disagree": 0}, "mean_difference": -0.015, "mean_absolute_difference_as_percent_of_the_mean_size": 3.9, "mean_absolute_difference_in_changes_between_members_as_percent_of_their_mean_size": 3.9}}}, {"quantity": "shift from the substrate's own line, of a surface atom that the species has changed, in eV", "methods_and_checks": ["Plane-wave PAW DFT in VASP 6.6.1, as the difference of total energies with and without a core hole, corrected on a surface for the hole's periodic images. Each functional takes the same structure, which r²SCAN+rVV10 in our DFT code relaxed, mostly from a learned potential's proposal. Each element's binding energies are tied to one measured line, so the functionals' agreement on their size shows little, and it's their changes between members that test them. The runs have a frozen core, and on our test molecules r²SCAN's 2p shifts of Al, Si, P and S were on average 6 to 7% larger than all-electron PySCF's, by up to 0.6 eV, and some metals' were off by as large a share or more. A small shift whose initial- and final-state parts nearly cancel can be off by a larger one. A member with unlike atoms of an element gives the sort that its note names. Unless the quantity names an element, that atom can be of another element from one member to the next, as the one that binds comes first. Outside metals each face has its own zero, its vacuum level, so a change of binding energy between faces includes that of their potentials, and spectra wouldn't show it as it stands. Members can differ in their site and coverage, and their own records have the known errors."], "members": [{"member": "bare α-Al₂O₃(0001)", "note": "2p3/2 of surface Al bonded to 3 O, and to Cl of the species; its own record has a doubt; its sort is unchecked against measurements", "r²SCAN": 0.22, "HSE06": 0.3, "PBEsol": 0.29}, {"member": "hydroxylated α-Al₂O₃(0001), with 15.3 bridging OH per nm²", "note": "1s of surface O bonded to H and Al, and to Si of the species; its sort is unchecked against measurements", "r²SCAN": 2.82, "HSE06": 2.83, "PBEsol": 2.63}], "agreement": {"margin": 0.1, "all methods": {"on_each_member's_sign": {"agree": 2, "disagree": 0}, "on_each_pair's_order": {"agree": 1, "disagree": 0}}, "HSE06 against r²SCAN": {"on_each_member's_sign": {"agree": 2, "disagree": 0}, "on_each_pair's_order": {"agree": 1, "disagree": 0}, "mean_difference": 0.045, "mean_absolute_difference_as_percent_of_the_mean_size": 3.0, "mean_absolute_difference_in_changes_between_members_as_percent_of_their_mean_size": 2.7}, "PBEsol against r²SCAN": {"on_each_member's_sign": {"agree": 2, "disagree": 0}, "on_each_pair's_order": {"agree": 1, "disagree": 0}, "mean_difference": -0.06, "mean_absolute_difference_as_percent_of_the_mean_size": 8.6, "mean_absolute_difference_in_changes_between_members_as_percent_of_their_mean_size": 10.0}}}]}